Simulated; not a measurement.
{"formula": "K2AgAcF8", "space_group": "P-1", "property": "relaxed structure and formation energy", "method": {"name": "r²SCAN", "program": "dft", "known_error": "On oxides and halides in our tests, it missed measured formation enthalpies by 0.07 eV per atom and volumes by 1% on average."}, "notes": ["A learned potential took the relaxation's first steps, and DFT finished it. No distortion of lower symmetry was looked for, except any that an order of spins or orbitals brings, so the crystal may be unstable against one.", "The values with spin–orbit coupling rest on a further run, with no atom moved. All the others leave it out.", "The hull is built from a list of measured and predicted phases of these elements, in the same method. Most of those were relaxed by a learned potential and then loosely by DFT, which in a few left the potential's cell as it was.", "In our tests the cohesive energies of 22 transition metals missed by 0.4 eV per atom on average, and a compound carries its elements' errors in proportion.", "A label such as F1 counts that element's sites, in the structure's order.", "The formation energy is relative to bcc K, fcc Ag, fcc Ac and F₂ molecules.", "Our list of phases has no other structure of this formula, so none was compared.", "Actinium has no stable isotope, so this crystal is radioactive.", "In our tests on oxides and fluorides of Cu or Ag that is beyond divalent, the gap in r²SCAN was typically 45 to 65% narrower than HSE06's, which may itself be too wide."], "structure": {"cell": {"a": 4.214, "b": 6.09, "c": 8.225, "alpha": 83.73, "beta": 88.45, "gamma": 85.52}, "sites": [["K", "2i", 0.4931, 0.4901, 0.7617], ["Ag", "1a", 0, 0, 0], ["Ac", "1b", 0, 0, 0.5], ["F", "2i", 0.0353, 0.2703, 0.2676], ["F", "2i", 0.0487, 0.1713, 0.7877], ["F", "2i", 0.3799, 0.8094, 0.9729], ["F", "2i", 0.4886, 0.2216, 0.5294]], "relaxed_in": "r²SCAN", "before_relaxation": {"source": "a calculated one from the Alexandria database", "space_group": "P-1", "cell": {"a": 4.249, "b": 6.213, "c": 8.538, "alpha": 83.38, "beta": 88.73, "gamma": 86.17}, "sites": [["K", "2i", 0.495, 0.4866, 0.7572], ["Ag", "1a", 0, 0, 0], ["Ac", "1b", 0, 0, 0.5], ["F", "2i", 0.0273, 0.2818, 0.2864], ["F", "2i", 0.0459, 0.1604, 0.7871], ["F", "2i", 0.3719, 0.8008, 0.9734], ["F", "2i", 0.4926, 0.2113, 0.539]]}}, "values": {"formation_energy_eV_per_atom": -2.916, "energy_above_hull_meV_per_atom": 73, "cohesive_energy_eV_per_atom": 4.18, "band_gap_eV": 1.55, "gap_is_direct": false, "least_direct_gap_eV": 1.57, "density_g_per_cm3": 4.49, "volume_Å3_per_atom": 17.43, "magnetic_order": "none", "formation_energy_with_spin_orbit_eV_per_atom": -2.916, "band_gap_with_spin_orbit_eV": 1.48, "least_direct_gap_with_spin_orbit_eV": 1.5, "dimensions_of_bonding": 3, "is_polar": false, "nearest_neighbours_Å": {"Ag–F": 1.93, "Ac–F": 2.39, "K–F": 2.55}, "neighbours": {"K": "8 F at 2.55 to 2.92 Å [distorted KF₈ cube]", "Ag": "8 F (4 at 1.93 to 1.95 and 4 at 2.90 to 2.96 Å) [AgF₄ square, angles 86 to 94°]", "Ac": "8 F at 2.39 to 2.71 Å [AcF₈ cube]", "F1": "1 Ac at 2.39 Å, 2 K at 2.55 and 2.57 Å and 1 Ag at 2.90 Å", "F2": "1 Ag at 1.95 Å, 1 Ac at 2.71 Å and 2 K at 2.79 and 2.92 Å", "F3": "1 Ag at 1.93 Å and 2 K at 2.72 and 2.75 Å", "F4": "2 Ac at 2.47 and 2.58 Å and 2 K at 2.65 and 2.81 Å"}, "shortest_distances_of_other_pairs_Å": {"K–Ag": 3.91, "K–K": 3.94}, "lowest_mixture_of_other_formulas": [{"formula": "KAcF4", "space_group": "Cm", "share_of_atoms": 0.5, "formation_energy_eV_per_atom": -4.051, "structure_is_by_analogy": true}, {"formula": "KAgF4", "space_group": "I4/mcm", "share_of_atoms": 0.5, "formation_energy_eV_per_atom": -1.927, "structure_is_from": "the Materials Project"}], "energy_above_that_mixture_meV_per_atom": 73}, "notes_on_the_results": {"notes": ["Through its 8 F, Ag shares edges with 2 Ag and 2 Ac. Through its 8 F, Ac shares edges with 2 Ag and 2 Ac. That count leaves out K.", "No moments survive from a start with parallel spins.", "The band gap is indirect, from the zone-boundary point k = (0.5, 0.5, 0.5) to the zone-boundary point k = (0.5, 0.5, 0). The least direct gap lies at the zone-boundary point k = (0.5, 0, 0). Here k is in the reciprocal axes of the conventional cell."]}, "run_times": {"relaxation_and_ground_state": ["The learned potential PET-MAD, first guess at the structure, which DFT may not use (12 atoms): 14 s on 4 vCPUs (AMD EPYC).", "r²SCAN single point, 2 runs (12 atoms): 8 s (32 k-points) and 28 s (48 k-points, spin-polarised) on 4 vCPUs (AMD EPYC).", "r²SCAN single point (12 atoms, 192 k-points): 9 s on 16 vCPUs (AMD EPYC).", "r²SCAN relaxation (12 atoms, 96 k-points, 9 steps): 37 s on 16 vCPUs (AMD EPYC).", "r²SCAN single point with band energies, 2 runs (12 atoms, 48 k-points): 6 s (bands at 84 k-points) and 12 s (bands at 188 k-points) on 16 vCPUs (AMD EPYC).", "r²SCAN+SOC single point with band energies (12 atoms, 32 k-points, bands at 13 k-points): 20 s on 16 vCPUs (AMD EPYC).", "Together these used 26 vCPU-minutes."]}}